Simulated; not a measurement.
{"formula": "Li3ScTi2S6", "space_group": "P-1", "property": "refractive index and optical absorption", "method": {"name": "r²SCAN by independent particles, moved to HSE06's gap, without excitons, local fields, phonons or spin–orbit coupling", "program": "dft", "known_error": "We have no test on magnets, and in our tests on 54 other crystals with direct gaps over 1.2 eV, it missed the refractive index measured below the gap by 3% on average."}, "notes": ["HSE06 can hold up moments and open a false gap in a compound that is really a metal, as many with one d electron or a mixed valence are.", "The onsets share the error of HSE06's gap. In our tests on 44 magnetic insulators of 3d metals, HSE06 missed the measured gap, mostly an edge of absorption, by 0.7 eV on average, and was usually too wide.", "The remaining notes are on the crystal's structure and ground state.", "r²SCAN can choose the wrong magnetic order, or give one to a crystal that really has none."], "caution": "Some of these results are doubtful; see the notes after them.", "structure": {"cell": {"a": 6.205, "b": 7.346, "c": 9.584, "alpha": 76.85, "beta": 77.69, "gamma": 73.85}, "sites": [["Li", "2i", 0.2395, 0.4172, 0.0852], ["Li", "2i", 0.2428, 0.7501, 0.7503], ["Li", "2i", 0.2494, 0.0868, 0.4161], ["Sc", "2i", 0.238, 0.2485, 0.7496], ["Ti", "2i", 0.2621, 0.5909, 0.412], ["Ti", "2i", 0.262, 0.913, 0.09], ["S", "2i", 0.0003, 0.4249, 0.3435], ["S", "2i", 0.0007, 0.7657, 0.0014], ["S", "2i", 0.0126, 0.9121, 0.3309], ["S", "2i", 0.4949, 0.5909, 0.1701], ["S", "2i", 0.4991, 0.2605, 0.5004], ["S", "2i", 0.499, 0.9203, 0.8404]], "relaxed_in": "r²SCAN", "starting_structure": "a calculated one from the Alexandria database"}, "values": {"refractive_index_at_long_wavelengths": 3.26, "electronic_permittivity": 10.9, "refractive_index_at_589_nm": 1.53, "refractive_index_at_589_nm_by_polarisation": {"at 40° from c": 0.69, "at 3° from a": 1.48, "at 33° from b": 2.43}, "birefringence_at_long_wavelengths": 1.15, "birefringence_at_589_nm": 1.741, "abbe_number": null, "onset_of_direct_absorption_at_1_per_μm_eV": 1.39, "onset_above_band_gap_eV": 0.04, "onset_of_direct_absorption_at_10_per_μm_eV": 1.52, "direct_absorption_at_589_nm_per_μm": 37, "efficiency_of_an_ideal_solar_cell_0.5_μm_thick_by_direct_absorption_percent": 32.2}, "ground_state": {"method": "r²SCAN", "program": "dft", "energy_above_hull_meV_per_atom": 21, "magnetic_order": "antiferromagnetic", "kind_of_order_is_decided_in_this_method": false}, "notes_on_the_results": {"notes": ["Every transition is moved up by 1.10 eV, which makes the least direct gap 1.35 eV, as in HSE06. That is also its band gap. The spectrum's run in the DFT code moved the transitions up by 1.11 eV, and our own script moved them from there to HSE06's direct gap, keeping their dipoles and finding the change in ε₁ by the Kramers–Kronig relation.", "The transition across r²SCAN's least direct gap is weak: its Kane energy 2|p|²/m is 0.04 eV, as a mean over polarisations. The first transition at that point whose mean Kane energy is 1 eV or more lies 2.50 eV higher.", "Some polarisation reaches 1 per μm at 1.35 eV, and at 1.45 eV all of them do, a spread of 0.10 eV. The first polarisation lies at 48° from c and the last at 23° from b, 86° apart.", "Up to 8 eV, the mean ε₂, smoothed by 0.1 eV, has peaks of 29 at 1.7 eV and 9.0 at 5.8 eV.", "Light of 589 nm lies above the direct gap, so the index there is the real part of a complex one, which we haven't tested and which can change fast with the wavelength. The mean index doesn't rise from 656 nm to 486, where it is 1.93 and 1.65, so it has no Abbe number.", "The mean indices, the absorption, its onsets and the efficiency are from n and k averaged over the three principal polarisations, whose permittivities are the eigenvalues of the complex tensor. The electronic permittivity is the mean of those eigenvalues in the static limit, and so needn't be the mean index squared. At 589 nm the three polarisations have indices of 0.69, 1.48 and 2.43, and coefficients 4πk/λ of 63, 47 and 2.3 per μm. The onsets that are given for single polarisations are for linear ones, which needn't be these. Where the polarisations differ much, a real film or powder can be far from their mean, depending on its grains' size and orientation. For the first polarisation, ε₁ is negative, and a flat face would reflect 76% of the light, so the coefficient says how fast light dies away inside the crystal, and not how much of a beam is absorbed. Strong transitions at lower photon energies push at least one polarisation's ε₁ near or below zero there. Local fields and those transitions' lifetimes would move and weaken that resonance, so the values at this wavelength are only rough.", "Sunlight (AM1.5G) offers 34.7 mA/cm² above the band gap of 1.35 eV, of which a film 500 nm thick on a mirror, with no reflection at its front, absorbs 33.2. With only the radiative loss of a perfect absorber with that gap, a film's efficiency would be 32.2%. That is as uncertain as the absorption near the edge.", "The shift exceeds the gap that it corrects, so the strength of the absorption near the edge is uncertain. Where that absorption is strong, the index is uncertain too, even at long wavelengths. In a magnet one shift for all transitions is crude, and those within an ion's own shell, which colour many such crystals, are missing.", "The remaining notes are on the crystal's structure and ground state.", "The crystal's relaxation began in space group C2/m with 12 atoms in the primitive cell, and didn't keep that symmetry.", "The magnetic order is undecided, since the lowest states are too close to rank with confidence.", "The pattern of the opposed spins is in doubt, since the order that was lowest in rougher runs seems to lack a change of structure by which the ground state gained.", "Against the structure on which the magnetic orders were first compared, the lowest one's relaxation shifts atoms by up to 0.14 Å.", "Calculated moments can open a gap as narrow as this crystal's in one that is really a metal, as r²SCAN's do in TaSe₂, though a real gap may also be wider."]}, "run_times": {"this_property": ["HSE06 single point with band energies (48 atoms, 12 k-points, bands at 8 k-points, spin-polarised): 97 s on 32 vCPUs (AMD EPYC).", "PBEsol+U single point (48 atoms, 4 k-points, spin-polarised): 1.7 min on 4 vCPUs (Intel Xeon).", "PBEsol+U single point (48 atoms, 4 k-points, spin-polarised): 26 s on 16 vCPUs (Intel Xeon).", "PBEsol+U search for the lowest filling of the orbitals (48 atoms, 4 k-points, spin-polarised, light settings): 22 min on 4 vCPUs (Intel Xeon).", "HSE06 single point with band energies, 2 runs (48 atoms, 12 k-points, spin-polarised): 19 min (bands at 7 k-points) and 31 min (bands at 8 k-points) on 32 vCPUs (Intel Xeon).", "r²SCAN single point with independent-particle optics (48 atoms, 128 k-points, 382 bands, k·p interpolation between the k-points, spin-polarised): 21 min on 16 vCPUs (Intel Xeon).", "r²SCAN single point with independent-particle optics (48 atoms, 128 k-points, 1 k-point for the optics, 116 empty bands, spin-polarised): 10 min on 16 vCPUs (Intel Xeon).", "Together these used 37 vCPU-hours.", "Of these, the runs added for a hybrid functional (methods run: HSE06, PBEsol+U) used 29 vCPU-hours.", "Of these, the runs added for an absorption spectrum (methods run: r²SCAN) used 8.3 vCPU-hours.", "A calculation may also rest on runs that weren't added for it."]}}